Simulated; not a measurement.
{"formula": "RbVOCl4", "space_group": "C2", "property": "band gap", "method": {"name": "HSE06, without phonons or spin–orbit coupling, but for the values that name the coupling", "program": "dft", "known_error": "In our tests on 25 oxides of early transition metals to which it gave 2 to 4 eV, HSE06 missed the measured gap, mostly an edge of absorption, by 0.4 eV on average, and was usually too wide."}, "notes": ["Coordinates of k are in the reciprocal axes of the conventional cell."], "values": {"band_gap_eV": 2.54, "gap_type": "direct", "valence_top_at": "zone-boundary point k = (1, 0, 0)", "conduction_bottom_at": "zone-boundary point k = (1, 0, 0)", "least_direct_gap_eV": 2.54, "band_gap_with_spin_orbit_eV": 2.54}, "structure": {"cell": {"a": 11.141, "b": 4.623, "c": 6.92, "beta": 109.67}, "sites": [["Rb", "2a", 0, 0, 0], ["V", "2b", 0, 0.4011, 0.5], ["O", "2b", 0, 0.0619, 0.5], ["Cl", "4c", 0.1435, 0.5092, 0.3471], ["Cl", "4c", 0.1544, 0.5058, 0.8063]], "relaxed_in": "r²SCAN+rVV10", "starting_structure": "a calculated one from the Alexandria database"}, "ground_state": {"method": "r²SCAN+rVV10", "program": "dft", "energy_above_hull_meV_per_atom": 0, "band_gap_eV": 1.47, "magnetic_order": "none"}, "notes_on_the_results": {"notes": ["Spin–orbit coupling doesn't change the gap in r²SCAN on this structure, and so is taken not to change HSE06's."]}, "run_times": {"this_property": ["HSE06 single point with band energies (7 atoms, 100 k-points, bands at 3 k-points): 24 s on 16 vCPUs (Intel Xeon).", "r²SCAN single point, 2 runs (7 atoms): 9 s (60 k-points) and 18 s (240 k-points) on 4 vCPUs (Intel Xeon).", "r²SCAN single point with band energies, 2 runs (7 atoms, 60 k-points): 9 s (bands at 6 k-points) and 18 s (bands at 86 k-points) on 4 vCPUs (Intel Xeon).", "r²SCAN+SOC single point with band energies (7 atoms, 60 k-points, with a search for the band edges over many further k-points): 31 s on 16 vCPUs (Intel Xeon).", "Together these used 18 vCPU-minutes.", "Of these, the runs added for a study of the band edges with spin–orbit coupling (methods run: r²SCAN, r²SCAN+SOC) used 12 vCPU-minutes.", "A calculation may also rest on runs that weren't added for it."]}}